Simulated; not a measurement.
{"material": "amorphous Ni₅₅Ta₂₀Si₁₅Al₁₀", "nominal_atomic_percent": {"Al": 10.0, "Ni": 55.0, "Si": 15.0, "Ta": 20.0}, "how_its_cells_were_made": "The learned potential PET-MAD-S 1.6 cooled 6 melts of about 100 atoms (starting temperature 2200 to 2700 K) at 24 to 30 K/ps, with its pressure corrected to DFT's, to 45% of their starting temperature, and then to 300 K in a few ps. VASP, in r²SCAN at one k-point, without spin, then relaxed each glass's atoms and volume at 0 K. So fast a quench leaves more disorder than a real glass has, and the composition may really crystallise or unmix.", "cell": "Number 5 of 6. One cell's values scatter about the glass's.", "atoms_in_the_cell": {"Al": 10, "Ni": 55, "Si": 15, "Ta": 20}, "structure": {"method": "A learned potential's quench, relaxed in r²SCAN by VASP.", "cubic_cell_side_angstrom": 10.784, "positions_angstrom": {"Al": [[6.88, 5.15, 6.66], [4.54, 10.35, 8.35], [3.64, 10.28, 5.75], [0.62, 2.76, 10.35], [8.18, 2.34, 10.65], [8.52, 7.25, 6.2], [1.56, 10.48, 9.92], [1.17, 1.56, 8.08], [2.64, 5.92, 4.69], [6.64, 4.62, 3.04]], "Ni": [[0.26, 6.08, 5.23], [8.01, 8.58, 8.31], [4.71, 1.68, 5.32], [0.09, 2.12, 3.96], [8.17, 6.46, 2.31], [3.48, 0.53, 3.32], [10.01, 7.39, 1.3], [3.32, 8.9, 9.86], [6.46, 1.04, 0.96], [7.17, 6.24, 4.55], [6.81, 3.31, 5.1], [9.44, 7.74, 3.94], [4.09, 8.06, 7.73], [10.44, 3.52, 8.33], [4.15, 3.72, 3.02], [4.47, 8.0, 1.0], [10.62, 9.57, 0.23], [7.42, 8.82, 4.72], [9.98, 1.25, 6.69], [6.81, 0.09, 9.45], [4.6, 5.52, 7.27], [3.58, 1.61, 7.57], [9.71, 1.06, 9.4], [8.11, 4.41, 1.12], [9.17, 4.73, 6.26], [10.5, 9.78, 8.35], [9.08, 9.65, 6.21], [2.72, 9.99, 1.28], [2.2, 5.75, 7.08], [8.29, 6.05, 8.25], [6.76, 9.44, 0.68], [1.35, 5.43, 9.61], [10.75, 7.99, 6.61], [6.03, 1.08, 7.35], [5.38, 9.97, 4.31], [5.67, 1.72, 3.14], [2.27, 10.13, 7.68], [1.22, 4.35, 3.41], [6.25, 9.41, 6.82], [1.48, 10.47, 4.16], [2.45, 8.09, 5.93], [2.01, 3.17, 1.49], [0.45, 9.17, 2.45], [0.92, 6.67, 2.89], [10.2, 2.86, 1.69], [5.69, 8.64, 9.59], [3.27, 3.64, 5.88], [4.71, 6.18, 3.34], [5.64, 5.66, 1.07], [9.19, 0.46, 1.26], [1.89, 1.35, 5.81], [2.78, 1.7, 10.18], [3.94, 3.9, 0.19], [7.29, 10.5, 2.88], [4.59, 10.65, 10.73]], "Si": [[10.72, 5.76, 7.62], [3.93, 1.73, 1.39], [0.57, 10.22, 6.23], [5.29, 3.21, 7.18], [9.02, 2.65, 5.23], [8.71, 9.0, 1.97], [8.22, 0.14, 7.75], [5.04, 4.8, 5.03], [9.01, 4.7, 9.83], [2.42, 2.45, 3.9], [5.04, 10.21, 2.1], [6.17, 7.05, 8.16], [6.01, 3.28, 1.09], [8.65, 9.77, 10.13], [0.75, 8.3, 4.5]], "Ta": [[0.74, 3.68, 5.98], [1.62, 7.79, 8.43], [7.49, 7.04, 10.68], [1.63, 7.72, 0.53], [3.17, 8.47, 3.26], [7.2, 0.68, 5.24], [5.07, 7.63, 5.49], [3.99, 6.42, 9.82], [7.98, 2.88, 7.86], [9.5, 4.74, 3.67], [9.66, 10.65, 4.0], [8.08, 2.22, 2.8], [0.06, 5.13, 0.94], [10.0, 7.42, 9.57], [2.95, 5.65, 1.75], [6.31, 7.93, 2.74], [0.97, 0.85, 1.83], [2.99, 3.85, 8.6], [6.26, 4.57, 9.44], [5.29, 2.03, 9.63]]}}, "density": {"method": "The volume that VASP's r²SCAN gave after the learned potential's quench.", "known_error": "Against 31 measured amorphous metals it was 3% high on average, and its root-mean-square error in a change was 9%.", "g_per_cm3": 9.98}, "resistivity": {"method": "Calculated by the Kubo–Greenwood formula, in r²SCAN without spin, by our plane-wave PAW DFT code, at 500 eV on a shifted 3×3×3 mesh. The formula's delta function is broadened to a half-width of 0.1 eV at 1/e of its height. The conductivity is averaged over the axes. The structure is VASP's relaxed one, with no thermal motion, so the temperature enters only by the Fermi function. Spin–orbit coupling, localisation beyond the cell, and a real sample's impurities, voids and surfaces are left out.", "known_error": "It narrowly missed our bar on 93 measured amorphous metals with under 40% of Mn, Fe and Co. It was about 10% low on average, and the root-mean-square error of the logarithm was 26% (32% among films), against 53% for one constant. By a split made afterwards, the 71 that are based on transition metals give 21% against 28%, with 83% of clearly different pairs in the right order, where our bar is 85%. All ten that measure over 300 µΩ cm came out at 0.4 to 0.7 of that. Only one of the 93 held nitrogen, and none was a boride or phosphide of an early transition metal.", "cautions": ["Some of these results are doubtful; see the notes after them."], "at_300_k_microohm_cm": 199.0, "at_other_broadenings_microohm_cm": {"0.05 eV": 219.0, "0.2 eV": 186.0, "0.4 eV": 178.0}, "notes_on_the_results": {"cautions": ["In this cell, the program found no broadening at which the conductivity is level at 300 K.", "Among the checked alloys that were calculated at 100 to 200 µΩ cm, one constant did as well as this method (22%), so a small difference from another such alloy may not be real."]}}, "density_of_states": {"method": "Our sums over the same levels, in r²SCAN without spin, by our plane-wave PAW DFT code, each broadened by exp(−x²/s²) with s = 0.15 eV, and counting both spins.", "known_error": "It wasn't checked against measurements. A measured Sommerfeld coefficient is larger than the bare one, by the electrons' coupling to vibrations and spins.", "at_the_fermi_level_per_ev_and_atom": 0.58}, "run_times": ["r²SCAN ground state and Kubo–Greenwood sums in our DFT code (100 atoms): 254 s on 16 vCPUs (AMD EPYC)."]}